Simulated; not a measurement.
{"formula": "Ti6CN2", "space_group": "P4_2/mnm", "property": "relaxed structure and formation energy", "method": {"name": "r²SCAN", "program": "dft", "known_error": "On compounds other than oxides and halides in our tests, it missed measured formation enthalpies by 0.06 eV per atom and volumes by 1.6% on average. Its competing phases and elements may have used any of our builds. Put on one zero, their energies agreed within 0.13 meV per atom in nine of ten, but about one magnetic run in fifty ended in another state."}, "notes": ["A learned potential took the relaxation's first steps, and DFT finished it. No distortion of lower symmetry was looked for, except any that an order of spins or orbitals brings, so the crystal may be unstable against one.", "The hull is built from a list of measured and predicted phases of these elements, in the same method. Most of those were relaxed by a learned potential and then loosely by DFT, which in a few left the potential's cell as it was.", "In our tests the cohesive energies of 22 transition metals missed by 0.4 eV per atom on average, and a compound carries its elements' errors in proportion.", "The states at the Fermi level are averaged over about 0.1 eV.", "A label such as Ti1 counts that element's sites, in the structure's order.", "The formation energy is relative to ω-Ti (lower in r²SCAN than its usual form), graphite and N₂ molecules.", "Our list of phases has no other structure of this formula, so none was compared."], "structure": {"cell": {"a": 4.958, "c": 9.179}, "sites": [["Ti", "4f", 0.2983, 0.2983, 0], ["Ti", "8j", 0.2972, 0.2972, 0.3302], ["C", "2a", 0, 0, 0], ["N", "4e", 0, 0, 0.3344]], "relaxed_in": "r²SCAN", "before_relaxation": {"source": "a calculated one from the Alexandria database", "space_group": "P4_2/mnm", "cell": {"a": 4.98, "c": 9.209}, "sites": [["Ti", "4f", 0.2984, 0.2984, 0], ["Ti", "8j", 0.2971, 0.2971, 0.3306], ["C", "2a", 0, 0, 0], ["N", "4e", 0, 0, 0.3341]]}}, "values": {"formation_energy_eV_per_atom": -1.229, "energy_above_hull_meV_per_atom": 0, "cohesive_energy_eV_per_atom": 6.26, "band_gap_eV": 0.0, "states_at_fermi_level_per_eV_per_atom": 0.47, "unenhanced_sommerfeld_coefficient_mJ_per_K2_per_mol_of_atoms": 1.11, "density_g_per_cm3": 4.82, "volume_Å3_per_atom": 12.54, "magnetic_order": "none", "dimensions_of_bonding": 3, "is_polar": false, "nearest_neighbours_Å": {"Ti–N": 2.07, "Ti–C": 2.09}, "neighbours": {"Ti1": "2 N at 2.08 Å, 1 C at 2.09 Å and 11 Ti at 2.83 to 3.03 Å", "Ti2": "2 N at 2.07 and 2.08 Å, 1 C at 2.11 Å and 11 Ti at 2.84 to 3.12 Å", "C": "6 Ti (2 at 2.09 and 4 at 2.11 Å) [CTi₆ octahedron, angles 85 to 95°]", "N": "6 Ti (2 at 2.07 and 4 at 2.08 Å) [NTi₆ octahedron, angles 86 to 94°]"}, "lowest_mixture_of_other_formulas": [{"formula": "Ti4CN", "space_group": "P2_1/c", "share_of_atoms": 0.667, "formation_energy_eV_per_atom": -1.11, "structure_is_from": "Alexandria"}, {"formula": "Ti2N", "space_group": "P4_2/mnm", "share_of_atoms": 0.333, "formation_energy_eV_per_atom": -1.458, "structure_is_from": "the Materials Project"}], "energy_above_that_mixture_meV_per_atom": -3}, "notes_on_the_results": {"notes": ["Through its 1 C and 2 N, each Ti shares an edge with 1 Ti, and corners with 13 Ti (Ti–N/C–Ti 89 to 180°).", "The relaxed crystal is itself among the listed phases, one from Alexandria.", "No lower state came from starting with parallel spins."]}, "run_times": {"relaxation_and_ground_state": ["The learned potential PET-MAD, first guess at the structure, which DFT may not use (18 atoms): 12 s on 4 vCPUs (AMD EPYC).", "r²SCAN single point, 5 runs (18 atoms): from 7 s (150 k-points, light settings) to 24 s (384 k-points) on 4 vCPUs, summing to 77 s.", "r²SCAN relaxation (18 atoms, 192 k-points, 6 steps): 23 s on 4 vCPUs (Intel Xeon 6975P-C).", "r²SCAN single point with band energies (18 atoms, 192 k-points, bands at 123 k-points): 11 s on 16 vCPUs (AMD EPYC).", "Together these used 10 vCPU-minutes."]}}